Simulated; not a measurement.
{"formula": "CeHf7O16", "space_group": "P1", "property": "refractive index and optical absorption", "method": {"name": "r²SCAN by independent particles, moved to HSE06's gap, without excitons, local fields, phonons or spin–orbit coupling", "program": "dft", "known_error": "In our tests on 54 crystals with direct gaps over 1.2 eV, it missed the refractive index measured below the gap by 3% on average, while Abbe numbers were about a quarter too high, and absorption near the edge was often only half the measured."}, "notes": ["r²SCAN misplaces the f levels of Ce, so the transitions from or to them are unreliable.", "The onsets share the error of HSE06's gap. In our three tests on gaps that end in an empty f level, HSE06 without spin–orbit coupling lay 0 to 1.1 eV above the measured optical gap.", "The remaining notes are on the crystal's structure and ground state.", "The gap in r²SCAN is typically 20 to 30% too narrow, by our tests.", "With spin–orbit coupling a gap in r²SCAN is usually too narrow, so it needn't be nearer the real one than the gap without."], "caution": "Some of these results are doubtful; see the notes after them.", "values": {"refractive_index_at_long_wavelengths": 2.12, "electronic_permittivity": 4.48, "refractive_index_at_589_nm": 2.16, "refractive_index_at_589_nm_by_polarisation": {"at 59° from c": 2.14, "at 32° from a": 2.15, "at 28° from b": 2.19}, "birefringence_at_long_wavelengths": 0.046, "birefringence_at_589_nm": 0.049, "abbe_number": 33, "onset_of_direct_absorption_at_1_per_μm_eV": 3.77, "onset_above_band_gap_eV": 0.09, "onset_of_direct_absorption_at_10_per_μm_eV": 4.32, "direct_absorption_at_589_nm_per_μm": 0, "efficiency_of_an_ideal_solar_cell_0.5_μm_thick_by_direct_absorption_percent": 0.4}, "structure": {"cell": {"a": 7.175, "b": 7.263, "c": 7.323, "alpha": 60.39, "beta": 60.82, "gamma": 89.68}, "sites": [["Ce", "1a", 0.0023, 0.0022, -0.0019], ["Hf", "1a", 0.0262, 0.5426, 0.9484], ["Hf", "1a", 0.0468, 0.026, 0.4463], ["Hf", "1a", 0.4942, 0.0048, 0.5104], ["Hf", "1a", 0.5095, 0.4938, 0.0093], ["Hf", "1a", 0.522, 0.0413, 0.9453], ["Hf", "1a", 0.5367, 0.5188, 0.4494], ["Hf", "1a", 0.9918, 0.5157, 0.5098], ["O", "1a", 0.0025, 0.3403, 0.8346], ["O", "1a", 0.1247, 0.8931, 0.7357], ["O", "1a", 0.1734, 0.8742, 0.2228], ["O", "1a", 0.1776, 0.3576, 0.1166], ["O", "1a", 0.3072, 0.4824, 0.3537], ["O", "1a", 0.3712, 0.6757, 0.6178], ["O", "1a", 0.4018, 0.1703, 0.697], ["O", "1a", 0.4065, 0.116, 0.2439], ["O", "1a", 0.4896, 0.8112, 0.8515], ["O", "1a", 0.6162, 0.3974, 0.7494], ["O", "1a", 0.6561, 0.8439, 0.1289], ["O", "1a", 0.6726, 0.3887, 0.2016], ["O", "1a", 0.8153, 0.0088, 0.3499], ["O", "1a", 0.8731, 0.1701, 0.6353], ["O", "1a", 0.8761, 0.6771, 0.7083], ["O", "1a", 0.8963, 0.6036, 0.2544]], "relaxed_in": "r²SCAN", "starting_structure": "an ordered model of a disordered alloy, made by putting other elements into a structure from the Materials Project or the Crystallography Open Database and relaxing it with the learned potential PET-OMat"}, "ground_state": {"method": "r²SCAN", "program": "dft", "energy_above_hull_meV_per_atom": 44, "magnetic_order": "none"}, "notes_on_the_results": {"notes": ["Every transition is moved up by 1.52 eV, which makes the least direct gap 3.68 eV, as in HSE06. That is also its band gap.", "The transition across r²SCAN's least direct gap, at Γ, is weak: its Kane energy 2|p|²/m is 0.02 eV, as a mean over polarisations. No transition at that point up to 3.0 eV higher has a mean Kane energy of 1 eV.", "Some polarisation reaches 1 per μm at 3.70 eV, and at 3.90 eV all of them do, a spread of 0.19 eV. The first polarisation lies at 30° from a and the last along b, 84° apart.", "Up to 11 eV, the mean ε₂, smoothed, has a peak of 1.5 at 4.7 eV.", "Spin–orbit coupling, which is left out, narrows the band gap by 0.12 eV, and may move the onsets by as much.", "The remaining notes are on the crystal's structure and ground state.", "The ground state's band edges weren't searched for again with spin–orbit coupling, so its gap with that may be too wide."]}, "run_times": {"this_property": ["HSE06 single point with band energies (24 atoms, 36 k-points, bands at 6 k-points): 6.2 min on 16 vCPUs (AMD EPYC).", "r²SCAN single point with independent-particle optics, 2 runs (24 atoms, 4×4×4 k-mesh): 37 s (1 k-point for the optics, 80 empty bands) and 13 min (111 empty bands) on 16 vCPUs (AMD EPYC).", "Together these used 5.3 vCPU-hours."]}}